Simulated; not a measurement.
{"formula": "ScZrAu2", "space_group": "Pm", "property": "Bader charges", "method": {"name": "r²SCAN, with Bader's analysis of the density", "program": "our DFT code", "known_error": "In our tests on over 100 crystals, our DFT code's and VASP's mean charges of an element differed by 0.01 e in the median, and by about 0.3 e at most, in perchlorates, where our DFT code's match a calculation with all the electrons."}, "notes": ["Sites are numbered by element in the order of the structure's list, and are given only where an element's atoms differ by 0.05 e or more.", "A Bader charge is not an oxidation state: in a salt it's usually smaller, and in an alloy it also counts how the atoms share the space.", "Our own script averages the atoms' charges, and gives any maximum of the density on a bond between two like atoms of a non-metal or metalloid to those atoms.", "Electrons between the atoms, as in an electride, count as an atom's unless the density has a maximum there.", "The values leave out spin–orbit coupling."], "structure": {"cell": {"a": 3.465, "b": 4.432, "c": 5.472, "beta": 106.01}, "sites": [["Sc", "1a", 0, 0, 0], ["Zr", "1b", 0.2691, 0.5, 0.5713], ["Au", "1a", 0.7173, 0, 0.4618], ["Au", "1b", 0.5456, 0.5, 0.1057]], "relaxed_in": "r²SCAN", "starting_structure": "a calculated one, made by putting other elements into a structure from the Materials Project or the Crystallography Open Database and relaxing it with the learned potential PET-OMat"}, "values": {"mean_charges_e": {"Sc": 1.68, "Zr": 1.73, "Au": -1.71}, "charges_of_unlike_sites_e": {"Au1": -1.73, "Au2": -1.68}, "mean_basin_volumes_Å3": {"Sc": 11.1, "Zr": 14.7, "Au": 27.5}}, "ground_state": {"method": "r²SCAN", "program": "our DFT code", "energy_above_hull_meV_per_atom": 12, "magnetic_order": "none"}, "run_times": {"this_property": ["Our DFT code, r²SCAN single point with Bader charges (4 atoms, 2,520 k-points): 23 s on 16 vCPUs (AMD EPYC)."]}}